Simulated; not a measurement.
{"formula": "Cs3TlMo2O8", "space_group": "P-3m1", "property": "band gap", "method": {"name": "HSE06, without phonons or spin–orbit coupling, but for the values that name the coupling", "program": "dft"}, "notes": ["HSE06's band edges were sought on its k-mesh, at points where the ground state's bands lie at or near their edges, and where its own levels pointed to a narrower gap. So a place that symmetry doesn't fix is usually taken from those bands, and is only rough.", "The change that spin–orbit coupling makes to the gap is from HSE06 made self-consistent with it.", "Coordinates of k are in the reciprocal axes of the conventional cell."], "values": {"band_gap_eV": 5.08, "gap_type": "indirect", "valence_top_at": "H", "conduction_bottom_at": "L", "least_direct_gap_eV": 5.14, "least_direct_gap_at": "near k = (0.36, 0.28, 0.5)", "band_gap_with_spin_orbit_eV": 4.87, "gap_type_with_spin_orbit": "indirect, but nearly direct", "least_direct_gap_with_spin_orbit_eV": 4.88}, "structure": {"cell": {"a": 6.525, "c": 8.471}, "sites": [["Cs", "1a", 0, 0, 0], ["Cs", "2d", "1/3", "2/3", 0.337], ["Tl", "1b", 0, 0, 0.5], ["Mo", "2d", "1/3", "2/3", 0.7901], ["O", "2d", "1/3", "2/3", 0.997], ["O", "6i", 0.1862, 0.8138, 0.716]], "relaxed_in": "r²SCAN", "starting_structure": "a calculated one from the Alexandria database"}, "ground_state": {"method": "r²SCAN", "program": "dft", "energy_above_hull_meV_per_atom": 3, "band_gap_eV": 4.31, "band_gap_with_spin_orbit_eV": 4.11, "magnetic_order": "none"}, "notes_on_the_results": {"on_the_method": {"known_error": "In our tests on 35 oxides of early transition metals to which it gave over 4 eV, HSE06's gap was always wider than the measured one, mostly an edge of absorption, by 1.0 eV on average."}}, "run_times": {"this_property": ["HSE06 single point with band energies, 2 runs (14 atoms, 18 k-points): 11 s (bands at 2 k-points) and 22 s (bands at 4 k-points) on 16 vCPUs.", "HSE06+SOC single point with band energies (14 atoms, 18 k-points, bands at 2 k-points): 82 s on 16 vCPUs (AMD EPYC).", "Together these used 31 vCPU-minutes."]}}